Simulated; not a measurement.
{"formula": "La2NiPd3Ga2", "space_group": "P3m1", "property": "surface energy and work function", "of": {"face": "(0 0 0 1)", "terminations": ["La, with Pd at 1.86 Å, Ga at 2.49 Å, Pd at 3.14 Å, La at 4.97 Å and Pd at 6.77 Å beneath it as cut", "Ni, with Ga at 0.37 Å beneath it as cut"]}, "method": {"name": "r²SCAN on a slab", "program": "dft", "known_error": "In our r²SCAN tests, work functions were 0.2 eV too low on average and up to 0.7 (37 faces of 16 crystals), and five elements' mean surface energies within 21% of measurement; compounds' are untested."}, "notes": ["The slab has no spin, so any moment that Ni would take up at the face is left out.", "The surface stress is rough: in our test on one face of a metal, it went from 0.8 to 1.9 N/m with the mesh and the thickness.", "The cut breaks 18.2 La–Ga (3.39 Å), 18.2 La–Ni (3.15 Å) and 6.1 La–Pd (2.95 Å) bonds per nm², for the two new faces together.", "The slab's two sides differ, so its energy and stress are their means, and any pair of numbers is in the order of the terminations.", "The slab is bare and stoichiometric. A learned potential (PET-OMat) chose its cut and starting positions, from which r²SCAN relaxed it, with its middle held. A reconstruction may have been missed, and no other thickness was tried."], "structure": {"cell": {"a": 4.367, "c": 9.72}, "sites": [["La", "1a", 0, 0, 0], ["La", "1b", "1/3", "2/3", 0.489], ["Ni", "1a", 0, 0, 0.2942], ["Pd", "1a", 0, 0, 0.6798], ["Pd", "1b", "1/3", "2/3", 0.185], ["Pd", "1b", "1/3", "2/3", 0.8125], ["Ga", "1c", "2/3", "1/3", 0.2562], ["Ga", "1c", "2/3", "1/3", 0.7449]], "relaxed_in": "r²SCAN", "starting_structure": "a calculated one from the Open Quantum Materials Database", "slab": {"atoms": 16, "thickness_A": 19.4, "surface_cell": {"a": 4.37, "b": 4.37, "gamma": 120.0}}}, "values": {"mean_surface_energy_J_per_m2": 1.12, "work_function_eV": [2.87, 4.44], "mean_tensile_surface_stress_averaged_over_directions_N_per_m": 0.0, "outer_atoms_move_out_from_slab_middle_A": [{"La": -0.21}, {"Ni": -0.27}]}, "ground_state": {"method": "r²SCAN", "program": "dft", "energy_above_hull_meV_per_atom": 46, "magnetic_order": "none"}, "notes_on_the_results": {"notes": ["Another cut of this face gives 1.12 J/m², as the mean of its two sides."]}, "run_times": {"this_property": ["The learned potential PET-OMat, first guess at the structure, which DFT may not use (8 atoms): 13 s on 4 vCPUs (AMD EPYC).", "The learned potential PET-OMat, screening and relaxations of candidate slabs, 3 runs (at most 112 atoms): from 53 s (1 face) to 4.3 min (13 faces) on 16 vCPUs, summing to 6.3 min.", "r²SCAN relaxation in a fixed cell, 6 runs (cell with vacuum): from 20 s (16 atoms, 81 k-points, 5 steps) to 4.7 min (48 atoms, 20 k-points, 5 steps) on 16 vCPUs, summing to 14 min.", "r²SCAN single point, 10 runs: from 11 s (16 atoms, 169 k-points, cell with vacuum) to 2.8 min (48 atoms, 42 k-points, cell with vacuum) on 16 vCPUs, summing to 15 min.", "r²SCAN single point (8 atoms, 1,183 k-points): 66 s on 4 vCPUs (Intel Xeon).", "Together these used 9.5 vCPU-hours.", "These runs were for 6 cuts of its faces together."]}}